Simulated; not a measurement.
{"formula": "BaCuAg", "space_group": "P-6m2", "property": "Bader charges", "method": {"name": "r²SCAN, with Bader's analysis of the density", "program": "our DFT code", "known_error": "In our tests on over 100 crystals, our DFT code's and VASP's mean charges of an element differed by 0.01 e in the median, and by about 0.3 e at most, in perchlorates, where our DFT code's match a calculation with all the electrons."}, "notes": ["A Bader charge is not an oxidation state: in a salt it's usually smaller, and in an alloy it also counts how the atoms share the space.", "Our own script averages the atoms' charges, and gives any maximum of the density on a bond between two like atoms of a non-metal or metalloid to those atoms.", "Electrons between the atoms, as in an electride, count as an atom's unless the density has a maximum there."], "structure": {"cell": {"a": 4.602, "c": 4.463}, "sites": [["Ba", "1a", 0, 0, 0], ["Cu", "1d", "1/3", "2/3", 0.5], ["Ag", "1f", "2/3", "1/3", 0.5]], "relaxed_in": "r²SCAN", "starting_structure": "a calculated one from the Alexandria database"}, "values": {"mean_charges_e": {"Ba": 1.23, "Cu": -0.51, "Ag": -0.73}, "mean_basin_volumes_Å3": {"Ba": 28.6, "Cu": 24.0, "Ag": 29.2}}, "ground_state": {"method": "r²SCAN", "program": "our DFT code", "energy_above_hull_meV_per_atom": 54, "magnetic_order": "none"}, "run_times": {"this_property": ["Our DFT code, r²SCAN single point with Bader charges (3 atoms, 15×15×15 k-mesh): 24 s on 4 vCPUs (AMD EPYC)."]}}